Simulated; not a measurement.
{"formula": "BiSbOS2", "space_group": "P4/nmm", "property": "refractive index and optical absorption", "method": {"name": "r²SCAN+rVV10 by independent particles, moved to HSE06's gap, without excitons, local fields, phonons or spin–orbit coupling", "program": "dft", "known_error": "In our tests on 54 crystals with direct gaps over 1.2 eV, it missed the refractive index measured below the gap by 3% on average, while Abbe numbers were about a quarter too high, and absorption near the edge was often only half the measured."}, "notes": ["Local fields would lower the index and the absorption most for light polarised perpendicular to its layers. In our tests on four layered semiconductors, that index less the one within the layers was 0.2 to 0.6 too high, so a large birefringence may be half the real one, and a small one many times too small or of the wrong sign. If p, d or f levels of Bi and Sb form a band edge, spin–orbit coupling mixes them, which can shrink the spread between polarisations.", "Coordinates of k are in the reciprocal axes of the conventional cell.", "The remaining notes are on the crystal's structure and ground state.", "The ground state's two gaps alone don't show whether spin–orbit coupling has inverted the bands.", "Without spin–orbit coupling, the gap in r²SCAN+rVV10 of a compound of Pb, Bi or Po can be far wider than the real one, as it is in PbTe and Bi₂Te₃.", "With spin–orbit coupling a gap in r²SCAN+rVV10 is usually too narrow, unless the bands are inverted, so it needn't be nearer the real one than the gap without."], "caution": "Some of these results are doubtful; see the notes after them.", "structure": {"origin_choice": 2, "cell": {"a": 3.894, "c": 13.697}, "sites": [["Bi", "2c", 0.25, 0.25, 0.0927], ["Sb", "2c", 0.25, 0.25, 0.6332], ["O", "2a", 0.75, 0.25, 0], ["S", "2c", 0.25, 0.25, 0.3842], ["S", "2c", 0.25, 0.25, 0.8083]], "relaxed_in": "r²SCAN+rVV10", "starting_structure": "a calculated one from the Alexandria database"}, "values": {"refractive_index_at_long_wavelengths": 4.81, "electronic_permittivity": 24.8, "refractive_index_at_589_nm": 2.86, "refractive_index_at_589_nm_by_polarisation": {"across c": 2.57, "along c": 3.46}, "birefringence_at_long_wavelengths": 2.726, "birefringence_at_589_nm": 0.888, "abbe_number": null, "onset_of_direct_absorption_at_1_per_μm_eV": 0.49, "onset_above_band_gap_eV": 0.0, "onset_of_direct_absorption_at_10_per_μm_eV": 0.74, "direct_absorption_at_589_nm_per_μm": 59, "efficiency_of_an_ideal_solar_cell_0.5_μm_thick_by_direct_absorption_percent": 13.9}, "ground_state": {"method": "r²SCAN+rVV10", "program": "dft", "energy_above_hull_meV_per_atom": 29, "magnetic_order": "none"}, "notes_on_the_results": {"notes": ["Every transition is moved up by 0.18 eV, which makes the least direct gap 0.49 eV, as in HSE06. That is also its band gap.", "The transition across r²SCAN+rVV10's least direct gap, at a point near k = (0.48, 0, 0.25), is allowed: its Kane energy 2|p|²/m is 2.26 eV, as a mean over polarisations (3.4 across c and 0.01 along c).", "Some polarisation reaches 1 per μm at 0.49 eV, and at 1.76 eV all of them do, a spread of 1.27 eV. By axis, it is first reached at 0.49 eV across c and 1.76 eV along c.", "Up to 7 eV, the mean ε₂, smoothed, has peaks of 17 at 0.8 eV, 27 at 1.8 eV, 10 at 3.3 eV and 13 at 5.4 eV.", "Light of 589 nm lies above the direct gap, so the index there is the real part of a complex one, which we haven't tested and which can change fast with the wavelength. The mean index doesn't rise from 656 nm to 486, where it is 4.20 and 2.48, so it has no Abbe number.", "The mean indices, the absorption, its onsets and the efficiency are from n and k averaged over the three principal polarisations, whose permittivities are the eigenvalues of the complex tensor. The electronic permittivity is the mean of those eigenvalues in the static limit, and so needn't be the mean index squared. At 589 nm the three polarisations have indices of 2.57, 2.57 and 3.46, and coefficients 4πk/λ of 84, 84 and 8.8 per μm. Where the polarisations differ much, a real film or powder can be far from their mean, depending on its grains' size and orientation. Strong transitions at lower photon energies push at least one polarisation's ε₁ near or below zero there. Local fields and those transitions' lifetimes would move and weaken that resonance, so the values at this wavelength are only rough.", "Sunlight (AM1.5G) offers 66.8 mA/cm² above the band gap of 0.48 eV, of which a film 500 nm thick on a mirror, with no reflection at its front, absorbs 66.7. With only the radiative loss of a perfect absorber with that gap, a film's efficiency would be 13.9%.", "Spin–orbit coupling, which is left out, narrows the least direct gap by 0.13 eV, and may move the onsets by as much.", "Spin–orbit coupling may invert these bands, which would make this spectrum's edge false.", "The onsets share the error of HSE06's gap. In our tests on 27 semiconductors to which it gave under 1 eV, HSE06 missed the measured gap by 0.2 eV on average."]}, "run_times": {"this_property": ["HSE06 single point with band energies (10 atoms, 98 k-points, bands at 4 k-points): 26 s on 16 vCPUs (AMD EPYC).", "r²SCAN+rVV10 single point with independent-particle optics, 2 runs (10 atoms, 243 k-points): 15 s (1 k-point for the optics, 13 empty bands) and 7.0 min (41 empty bands) on 4 vCPUs (AMD EPYC).", "Together these used 36 vCPU-minutes."]}}